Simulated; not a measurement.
{"formula": "RbMg2Cd2Sb3", "space_group": "Pmmm", "property": "effective masses", "method": {"name": "r²SCAN+rVV10 without spin–orbit coupling or phonons, as the bare bands' conductivity masses, averaged over each edge's carriers at 300 K", "program": "Our DFT code and BoltzTraP2 26.3.1", "known_error": "In our tests against HSE06 with spin–orbit coupling, r²SCAN's mean masses were 8% off for the electrons of 12 semiconductors and 13% off for the holes of nine, which were mostly too light."}, "notes": ["A carrier's mass is the harmonic mean over directions.", "The distance to the next band is the least at one k-point, among the states within 0.1 eV of the edge.", "Spin–orbit coupling on its heavy atoms can change the masses markedly.", "The remaining notes are on the crystal's structure and ground state.", "Without spin–orbit coupling, a narrow gap in r²SCAN+rVV10 of a compound of Sb, Te, Hg or Tl can be too wide as well as too narrow.", "With spin–orbit coupling a gap in r²SCAN+rVV10 is usually too narrow, so it needn't be nearer the real one than the gap without."], "structure": {"cell": {"a": 4.654, "b": 4.693, "c": 11.231}, "sites": [["Rb", "1a", 0, 0, 0], ["Mg", "2s", 0.5, 0, 0.3357], ["Cd", "2r", 0, 0.5, 0.334], ["Sb", "1c", 0, 0, 0.5], ["Sb", "2t", 0.5, 0.5, 0.1905]], "relaxed_in": "r²SCAN+rVV10", "starting_structure": "a calculated one from the Open Quantum Materials Database"}, "values": {"electron_mass_mₑ": 0.17, "electron_masses_by_direction_mₑ": {"along a": 0.14, "along b": 0.16, "along c": 0.26}, "electron_density_of_states_mass_mₑ": 0.16, "effective_density_of_conduction_states_at_300_K_per_cm3": 1.6e+18, "conduction_bottom_at": "Γ", "distance_to_the_next_conduction_band_eV": 0.72, "hole_mass_mₑ": 0.52, "hole_masses_by_direction_mₑ": {"along c": 0.25, "along a": 1.1, "along b": 1.2}, "hole_density_of_states_mass_mₑ": 1.1, "effective_density_of_valence_states_at_300_K_per_cm3": 2.8e+19, "valence_top_at": "Γ", "distance_to_the_next_valence_band_eV": 0.01}, "ground_state": {"method": "r²SCAN+rVV10", "program": "our DFT code", "energy_above_hull_meV_per_atom": 0, "magnetic_order": "none"}, "repeats": [{"of": "a calculation of effective masses", "report": ["Carrier masses, on the structure that our DFT code relaxed, by BoltzTraP2 on VASP's bands in r²SCAN+rVV10 without spin–orbit coupling, whose gap is 0.59 eV. They are averaged over the carriers in all of a band edge's valleys at 300 K, with one relaxation time.", "Electrons, whose edge lies at Γ: 0.14 mₑ along a, 0.16 along b and 0.26 along c, with a harmonic mean of 0.18. Their density-of-states mass, with all bands and valleys, is 0.16 mₑ. At the edge's own wavevector, the next band lies 0.77 eV higher. Among the states within 0.1 eV of the edge, that vertical distance falls to about 0.73 eV.", "Holes, whose edge lies at Γ: 0.25 mₑ along c, 1.08 along a and 1.20 along b, with a harmonic mean of 0.52. Their density-of-states mass, with all bands and valleys, is 1.07 mₑ. At the edge's own wavevector, the next band lies 0.11 eV lower. Among the states within 0.1 eV of the edge, that vertical distance falls to about 0.01 eV.", "Each run chooses its own uniform k-mesh, which here has 210 points, so part of any difference from another run may be the mesh's."], "run_times": {"this_calculation": ["BoltzTraP2, band interpolation and Boltzmann transport (8 atoms, 4 bands, 732 irreducible k-points): 22 s on 4 vCPUs (AMD EPYC)."]}}], "run_times": {"this_property": ["Our DFT code, r²SCAN+rVV10 single point with band energies, 2 runs (8 atoms, 100 k-points): 10 s (bands at 1 k-point) and 19 s (bands at 48 k-points) on 4 vCPUs.", "Our DFT code, r²SCAN+rVV10 single point with band energies, 5 runs (8 atoms, 100 k-points): from 8 s (bands at 254 k-points) to 13 s (bands at 320 k-points) on 16 vCPUs (AMD EPYC), summing to 53 s.", "BoltzTraP2, band interpolation and Boltzmann transport (8 atoms, 4 bands, 732 irreducible k-points): 18 s on 4 vCPUs (AMD EPYC).", "Together these used 17 vCPU-minutes."]}}